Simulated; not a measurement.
{"material": "amorphous Nb₀.₉Si₀.₁O₂.₄₅ on 4H-SiC", "family": "amorphous insulators on GaN and silicon carbide", "design": {"channel": "4H-SiC", "host": "Nb", "guest": "Si", "share": 0.1, "nitrogen": 0}, "what": "one periodic stack of amorphous Nb₀.₉Si₀.₁O₂.₄₅ and 4H-SiC(0001), with two interfaces", "formula": "Nb24C120H24O78Si123", "method": "Quenched from the melt with the learned potential PET-MAD, and partly relaxed in r²SCAN with the channel's inner planes held. The barriers use this stack's line-up, HSE06 edges for the channel, and dielectric-dependent PBE0 edges for the vibrating glass. The channel is two mirrored halves, whose backs are capped with hydrogen and face each other across a gap.", "check_against_measurements": {"summary": "Barriers for holes were compared with 18 photoemission values from three groups, mostly of simple oxides on GaN. A change of insulator within one group's values was 0.63 eV off, against 1.03 eV for predicting no change, but among the metal oxides alone it was hardly better than predicting no change. Barriers for electrons failed the same check (1.6 eV off, no better than no change), and oxynitrides, the interface's own dipole and the other properties are unchecked.", "properties": {"barrier for holes": {"bar": "missed, with an error in a change of 0.63 eV, where 0.5 was allowed and predicting no change gives 1.03", "least_change_taken_as_resolved": "0.65 eV"}}, "failed": {"barrier for electrons": "an error in a change of 1.63 eV, against a bar of 0.50 and 1.60 for predicting no change"}}, "known_limit": "Against 12 measured cases on GaN and SiC, ten of this method's conduction edges were within about 0.8 eV, as often high as low. MgO's was about 3 eV too low, and that of an oxide of Al and Ti 1.5 eV too high. So a change in the barrier for electrons between insulators was no better than predicting none.", "caveats": ["By our own rule, a cell is partly crystallised if its cations' strongest Bragg peak is over half a perfect crystal's. Glassy ones have 0.15 to 0.4 of it, and some lie between.", "The hybrid's gaps of these glasses can miss those of real films by about 2 eV either way. Silica's is 9.9 eV against a measured 8.9 (Afanas'ev and Stesmans, 2000), and MgO's barriers on GaN are 2.3 eV for holes and 0.1 for electrons, against a measured 1.2 and 2.8 (Supardan and colleagues, 2019)."], "quench_ps": 13.8, "partly_crystallised": false, "strongest_bragg_peak_of_the_cations": 0.23, "barriers_ev": {"electrons": -0.107, "holes": 2.191}, "r2scan_gap_at_one_k_point_ev": 2.161, "largest_force_left_ev_angstrom": 0.067, "structure_from_learned_potential": {"lattice_angstrom": [[9.228, 5.328, 0.0], [-9.228, 5.328, 0.0], [0.0, 0.0, 50.62]], "sites_fractional": [["Si", 0.9979, 0.5027, 0.5417], ["Si", 0.1619, 0.8365, 0.5413], ["Si", 0.9997, 0.0019, 0.5409], ["Si", 0.1678, 0.3352, 0.5413], ["Si", 0.3307, 0.671, 0.5415], ["Si", 0.3323, 0.1679, 0.541], ["Si", 0.5041, 0.5076, 0.542], ["Si", 0.6665, 0.8359, 0.5394], ["Si", 0.4968, 0.9997, 0.542], ["Si", 0.6591, 0.3296, 0.5428], ["Si", 0.8301, 0.6716, 0.5418], ["Si", 0.8306, 0.166, 0.5411], ["C", 0.1637, 0.6687, 0.5293], ["C", 0.332, 0.0008, 0.529], ["C", 0.1668, 0.1691, 0.529], ["C", 0.3338, 0.504, 0.5301], ["C", 0.4975, 0.8351, 0.5289], ["C", 0.4984, 0.3367, 0.5294], ["C", 0.6665, 0.6693, 0.5278], ["C", 0.8337, 0.0032, 0.5285], ["C", 0.6638, 0.1661, 0.5296], ["C", 0.8287, 0.5002, 0.5308], ["C", 0.9968, 0.8342, 0.5283], ["C", 0.9992, 0.3351, 0.5293], ["Si", 0.166, 0.6669, 0.4918], ["Si", 0.3331, 1.0, 0.4917], ["Si", 0.1667, 0.1671, 0.4916], ["Si", 0.3336, 0.5008, 0.4921], ["Si", 0.4992, 0.8337, 0.4916], ["Si", 0.5, 0.3342, 0.492], ["Si", 0.6669, 0.6668, 0.4913], ["Si", 0.8337, 0.0007, 0.4914], ["Si", 0.6659, 0.1665, 0.492], ["Si", 0.8322, 0.4999, 0.4924], ["Si", 0.9992, 0.8332, 0.4915], ["Si", 0.9998, 0.3336, 0.4918], ["C", 0.1667, 0.5, 0.4793], ["C", 0.3333, 0.8333, 0.4793], ["C", 0.1667, 1.0, 0.4793], ["C", 0.3333, 0.3333, 0.4793], ["C", 0.5, 0.6667, 0.4793], ["C", 0.5, 0.1667, 0.4793], ["C", 0.6667, 0.5, 0.4793], ["C", 0.8333, 0.8333, 0.4793], ["C", 0.6667, 1.0, 0.4793], ["C", 0.8333, 0.3333, 0.4793], ["C", 0.0, 0.6667, 0.4793], ["C", 0.0, 0.1667, 0.4793], ["Si", 0.1667, 0.5, 0.4419], ["Si", 0.3333, 0.8333, 0.4419], ["Si", 0.1667, 1.0, 0.4419], ["Si", 0.3333, 0.3333, 0.4419], ["Si", 0.5, 0.6667, 0.4419], ["Si", 0.5, 0.1667, 0.4419], ["Si", 0.6667, 0.5, 0.4419], ["Si", 0.8333, 0.8333, 0.4419], ["Si", 0.6667, 1.0, 0.4419], ["Si", 0.8333, 0.3333, 0.4419], ["Si", 0.0, 0.6667, 0.4419], ["Si", 0.0, 0.1667, 0.4419], ["C", 0.1667, 0.6667, 0.4294], ["C", 0.3333, 0.0, 0.4294], ["C", 0.1667, 0.1667, 0.4294], ["C", 0.3333, 0.5, 0.4294], ["C", 0.5, 0.8333, 0.4294], ["C", 0.5, 0.3333, 0.4294], ["C", 0.6667, 0.6667, 0.4294], ["C", 0.8333, 0.0, 0.4294], ["C", 0.6667, 0.1667, 0.4294], ["C", 0.8333, 0.5, 0.4294], ["C", 0.0, 0.8333, 0.4294], ["C", 0.0, 0.3333, 0.4294], ["Si", 0.1667, 0.6667, 0.3921], ["Si", 0.3333, 0.0, 0.3921], ["Si", 0.1667, 0.1667, 0.3921], ["Si", 0.3333, 0.5, 0.3921], ["Si", 0.5, 0.8333, 0.3921], ["Si", 0.5, 0.3333, 0.3921], ["Si", 0.6667, 0.6667, 0.3921], ["Si", 0.8333, 0.0, 0.3921], ["Si", 0.6667, 0.1667, 0.3921], ["Si", 0.8333, 0.5, 0.3921], ["Si", 0.0, 0.8333, 0.3921], ["Si", 0.0, 0.3333, 0.3921], ["C", 1.0, 0.5, 0.3798], ["C", 0.1667, 0.8333, 0.3798], ["C", 0.0, 0.0, 0.3798], ["C", 0.1667, 0.3333, 0.3798], ["C", 0.3333, 0.6667, 0.3798], ["C", 0.3333, 0.1667, 0.3798], ["C", 0.5, 0.5, 0.3798], ["C", 0.6667, 0.8333, 0.3798], ["C", 0.5, 1.0, 0.3798], ["C", 0.6667, 0.3333, 0.3798], ["C", 0.8333, 0.6667, 0.3798], ["C", 0.8333, 0.1667, 0.3798], ["Si", 1.0, 0.5, 0.3424], ["Si", 0.1667, 0.8333, 0.3424], ["Si", 0.0, 0.0, 0.3424], ["Si", 0.1667, 0.3333, 0.3424], ["Si", 0.3333, 0.6667, 0.3424], ["Si", 0.3333, 0.1667, 0.3424], ["Si", 0.5, 0.5, 0.3424], ["Si", 0.6667, 0.8333, 0.3424], ["Si", 0.5, 1.0, 0.3424], ["Si", 0.6667, 0.3333, 0.3424], ["Si", 0.8333, 0.6667, 0.3424], ["Si", 0.8333, 0.1667, 0.3424], ["C", 0.1667, 0.6667, 0.33], ["C", 0.3333, 0.0, 0.33], ["C", 0.1667, 0.1667, 0.33], ["C", 0.3333, 0.5, 0.33], ["C", 0.5, 0.8333, 0.33], ["C", 0.5, 0.3333, 0.33], ["C", 0.6667, 0.6667, 0.33], ["C", 0.8333, 0.0, 0.33], ["C", 0.6667, 0.1667, 0.33], ["C", 0.8333, 0.5, 0.33], ["C", 0.0, 0.8333, 0.33], ["C", 0.0, 0.3333, 0.33], ["H", 0.1667, 0.6667, 0.3088], ["H", 0.3333, 0.0, 0.3088], ["H", 0.1667, 0.1667, 0.3088], ["H", 0.3333, 0.5, 0.3088], ["H", 0.5, 0.8333, 0.3088], ["H", 0.5, 0.3333, 0.3088], ["H", 0.6667, 0.6667, 0.3088], ["H", 0.8333, 0.0, 0.3088], ["H", 0.6667, 0.1667, 0.3088], ["H", 0.8333, 0.5, 0.3088], ["H", 0.0, 0.8333, 0.3088], ["H", 0.0, 0.3333, 0.3088], ["Si", 0.0016, 0.5014, 0.0006], ["Si", 0.1659, 0.8333, 0.0005], ["Si", 0.0013, 0.9975, 0.9997], ["Si", 0.1702, 0.3349, 0.9994], ["Si", 0.3283, 0.6653, 0.9986], ["Si", 0.3321, 0.1645, 0.0003], ["Si", 0.4975, 0.5017, 0.9993], ["Si", 0.6645, 0.834, 0.0], ["Si", 0.4961, 0.0007, 0.0002], ["Si", 0.6661, 0.3343, 0.0008], ["Si", 0.8358, 0.6705, 0.0001], ["Si", 0.8332, 0.167, 0.0009], ["C", 0.1651, 0.6666, 0.0125], ["C", 0.3313, 0.9991, 0.0133], ["C", 0.166, 0.1666, 0.012], ["C", 0.3329, 0.5022, 0.0126], ["C", 0.4971, 0.8327, 0.0116], ["C", 0.4997, 0.3344, 0.0118], ["C", 0.6663, 0.6677, 0.0118], ["C", 0.8337, 0.0003, 0.0117], ["C", 0.6662, 0.1669, 0.0125], ["C", 0.8336, 0.5009, 0.0123], ["C", 0.0008, 0.8338, 0.0133], ["C", 0.001, 0.3337, 0.0121], ["Si", 0.1665, 0.6666, 0.0497], ["Si", 0.3327, 0.9997, 0.05], ["Si", 0.1665, 0.1666, 0.0495], ["Si", 0.3333, 0.5006, 0.0495], ["Si", 0.499, 0.8327, 0.0493], ["Si", 0.4998, 0.3336, 0.0495], ["Si", 0.6664, 0.6668, 0.0494], ["Si", 0.8335, 1.0, 0.0496], ["Si", 0.6664, 0.1666, 0.0499], ["Si", 0.8336, 0.5004, 0.0498], ["Si", 0.0004, 0.8336, 0.05], ["Si", 0.0006, 0.3336, 0.0497], ["C", 0.1667, 0.5, 0.0621], ["C", 0.3333, 0.8333, 0.0621], ["C", 0.1667, 1.0, 0.0621], ["C", 0.3333, 0.3333, 0.0621], ["C", 0.5, 0.6667, 0.0621], ["C", 0.5, 0.1667, 0.0621], ["C", 0.6667, 0.5, 0.0621], ["C", 0.8333, 0.8333, 0.0621], ["C", 0.6667, 1.0, 0.0621], ["C", 0.8333, 0.3333, 0.0621], ["C", 0.0, 0.6667, 0.0621], ["C", 0.0, 0.1667, 0.0621], ["Si", 0.1667, 0.5, 0.0995], ["Si", 0.3333, 0.8333, 0.0995], ["Si", 0.1667, 1.0, 0.0995], ["Si", 0.3333, 0.3333, 0.0995], ["Si", 0.5, 0.6667, 0.0995], ["Si", 0.5, 0.1667, 0.0995], ["Si", 0.6667, 0.5, 0.0995], ["Si", 0.8333, 0.8333, 0.0995], ["Si", 0.6667, 1.0, 0.0995], ["Si", 0.8333, 0.3333, 0.0995], ["Si", 0.0, 0.6667, 0.0995], ["Si", 0.0, 0.1667, 0.0995], ["C", 0.1667, 0.6667, 0.1119], ["C", 0.3333, 0.0, 0.1119], ["C", 0.1667, 0.1667, 0.1119], ["C", 0.3333, 0.5, 0.1119], ["C", 0.5, 0.8333, 0.1119], ["C", 0.5, 0.3333, 0.1119], ["C", 0.6667, 0.6667, 0.1119], ["C", 0.8333, 0.0, 0.1119], ["C", 0.6667, 0.1667, 0.1119], ["C", 0.8333, 0.5, 0.1119], ["C", 0.0, 0.8333, 0.1119], ["C", 0.0, 0.3333, 0.1119], ["Si", 0.1667, 0.6667, 0.1492], ["Si", 0.3333, 0.0, 0.1492], ["Si", 0.1667, 0.1667, 0.1492], ["Si", 0.3333, 0.5, 0.1492], ["Si", 0.5, 0.8333, 0.1492], ["Si", 0.5, 0.3333, 0.1492], ["Si", 0.6667, 0.6667, 0.1492], ["Si", 0.8333, 0.0, 0.1492], ["Si", 0.6667, 0.1667, 0.1492], ["Si", 0.8333, 0.5, 0.1492], ["Si", 0.0, 0.8333, 0.1492], ["Si", 0.0, 0.3333, 0.1492], ["C", 1.0, 0.5, 0.1616], ["C", 0.1667, 0.8333, 0.1616], ["C", 0.0, 0.0, 0.1616], ["C", 0.1667, 0.3333, 0.1616], ["C", 0.3333, 0.6667, 0.1616], ["C", 0.3333, 0.1667, 0.1616], ["C", 0.5, 0.5, 0.1616], ["C", 0.6667, 0.8333, 0.1616], ["C", 0.5, 1.0, 0.1616], ["C", 0.6667, 0.3333, 0.1616], ["C", 0.8333, 0.6667, 0.1616], ["C", 0.8333, 0.1667, 0.1616], ["Si", 1.0, 0.5, 0.199], ["Si", 0.1667, 0.8333, 0.199], ["Si", 0.0, 0.0, 0.199], ["Si", 0.1667, 0.3333, 0.199], ["Si", 0.3333, 0.6667, 0.199], ["Si", 0.3333, 0.1667, 0.199], ["Si", 0.5, 0.5, 0.199], ["Si", 0.6667, 0.8333, 0.199], ["Si", 0.5, 1.0, 0.199], ["Si", 0.6667, 0.3333, 0.199], ["Si", 0.8333, 0.6667, 0.199], ["Si", 0.8333, 0.1667, 0.199], ["C", 0.1667, 0.6667, 0.2114], ["C", 0.3333, 0.0, 0.2114], ["C", 0.1667, 0.1667, 0.2114], ["C", 0.3333, 0.5, 0.2114], ["C", 0.5, 0.8333, 0.2114], ["C", 0.5, 0.3333, 0.2114], ["C", 0.6667, 0.6667, 0.2114], ["C", 0.8333, 0.0, 0.2114], ["C", 0.6667, 0.1667, 0.2114], ["C", 0.8333, 0.5, 0.2114], ["C", 0.0, 0.8333, 0.2114], ["C", 0.0, 0.3333, 0.2114], ["H", 0.1667, 0.6667, 0.2326], ["H", 0.3333, 0.0, 0.2326], ["H", 0.1667, 0.1667, 0.2326], ["H", 0.3333, 0.5, 0.2326], ["H", 0.5, 0.8333, 0.2326], ["H", 0.5, 0.3333, 0.2326], ["H", 0.6667, 0.6667, 0.2326], ["H", 0.8333, 0.0, 0.2326], ["H", 0.6667, 0.1667, 0.2326], ["H", 0.8333, 0.5, 0.2326], ["H", 0.0, 0.8333, 0.2326], ["H", 0.0, 0.3333, 0.2326], ["O", 0.9428, 0.5964, 0.7173], ["O", 0.6637, 0.8445, 0.9675], ["O", 0.384, 0.2739, 0.6208], ["Nb", 0.657, 0.7007, 0.5975], ["O", 0.2741, 0.1291, 0.7284], ["O", 0.826, 0.6903, 0.5743], ["O", 0.2838, 0.7398, 0.6363], ["O", 0.334, 0.3371, 0.9201], ["O", 0.8281, 0.195, 0.7516], ["O", 0.5645, 0.3867, 0.6664], ["O", 0.6944, 0.1098, 0.8], ["Nb", 0.432, 0.4143, 0.6464], ["O", 0.5786, 0.566, 0.6262], ["O", 0.6265, 0.261, 0.6269], ["Si", 0.5266, 0.0523, 0.7923], ["O", 0.5064, 0.1336, 0.7671], ["Nb", 0.8599, 0.1752, 0.7169], ["Nb", 0.2315, 0.8376, 0.8082], ["O", 0.3416, 0.1639, 0.5731], ["O", 0.1712, 0.5747, 0.6792], ["O", 0.0616, 0.7474, 0.6199], ["O", 0.1659, 0.9687, 0.9264], ["Nb", 0.044, 0.6135, 0.7515], ["O", 0.4489, 0.9701, 0.8789], ["O", 0.3475, 0.9698, 0.6692], ["Nb", 0.4761, 0.1819, 0.6], ["O", 0.8367, 0.1707, 0.574], ["O", 0.0233, 0.3417, 0.7959], ["O", 0.095, 0.6846, 0.7908], ["Nb", 0.3313, 0.4609, 0.9408], ["O", 0.9982, 0.4938, 0.9669], ["O", 0.2308, 0.9851, 0.7853], ["Nb", 0.9828, 0.5466, 0.6849], ["O", 0.8666, 0.4674, 0.7674], ["O", 0.4098, 0.8823, 0.7879], ["O", 0.0191, 0.1441, 0.712], ["O", 0.3346, 0.1523, 0.9683], ["O", 0.6235, 0.1792, 0.6762], ["Nb", 0.1799, 0.1445, 0.6972], ["O", 0.4478, 0.7885, 0.6783], ["Nb", 0.3541, 0.0293, 0.9427], ["O", 0.4359, 0.9871, 0.722], ["O", 0.6983, 0.017, 0.7027], ["O", 0.4966, 0.6576, 0.9228], ["O", 0.2896, 0.3039, 0.6771], ["O", 0.1489, 0.8404, 0.5732], ["Nb", 0.3145, 0.0113, 0.7506], ["O", 0.0046, 0.332, 0.6245], ["O", 0.6687, 0.8363, 0.5712], ["O", 0.3284, 0.69, 0.5742], ["O", 0.1789, 0.6889, 0.8916], ["O", 0.0057, 0.6701, 0.929], ["Nb", 0.9853, 0.831, 0.9423], ["O", 0.8517, 0.6846, 0.9683], ["O", 0.8289, 0.4472, 0.6604], ["Nb", 0.8334, 0.3339, 0.9495], ["O", 0.662, 0.9838, 0.9136], ["O", 0.795, 0.3661, 0.8204], ["O", 0.4773, 0.0934, 0.8209], ["O", 0.8297, 0.8149, 0.6155], ["Nb", 0.2732, 0.8198, 0.8657], ["Nb", 0.9992, 0.3319, 0.5906], ["Nb", 0.0127, 0.8635, 0.5985], ["O", 0.1824, 0.3412, 0.9676], ["O", 0.5282, 0.5356, 0.5739], ["O", 0.9993, 0.4953, 0.5746], ["O", 0.5015, 0.1496, 0.9202], ["O", 0.9134, 0.3418, 0.6992], ["O", 0.306, 0.6558, 0.9667], ["Nb", 0.3927, 0.8251, 0.6025], ["O", 0.1698, 0.8774, 0.8423], ["Nb", 0.5046, 0.9836, 0.6897], ["Nb", 0.6559, 0.8261, 0.9307], ["O", 0.6833, 0.3369, 0.9676], ["O", 0.1633, 0.3362, 0.5742], ["Nb", 0.8575, 0.3074, 0.7858], ["O", 0.4862, 0.5024, 0.9675], ["O", 0.3719, 0.9913, 0.6169], ["O", 0.1842, 0.5037, 0.9247], ["O", 0.8319, 0.1808, 0.9676], ["Nb", 0.6248, 0.1251, 0.894], ["Nb", 0.1842, 0.6713, 0.9342], ["O", 0.1164, 0.9938, 0.6752], ["O", 0.7981, 0.2891, 0.9147], ["Nb", 0.1749, 0.886, 0.6474], ["O", 0.9993, 0.977, 0.9678], ["O", 0.311, 0.7493, 0.8355], ["O", 0.6308, 0.3009, 0.5748], ["O", 0.7284, 0.1185, 0.862], ["O", 0.0061, 0.9989, 0.5728], ["O", 0.6089, 0.265, 0.8703], ["O", 0.1665, 0.8326, 0.9679], ["O", 0.8277, 0.8241, 0.9221], ["O", 0.1744, 0.8232, 0.7426], ["Si", 0.3167, 0.6599, 0.6613], ["Si", 0.6641, 0.3157, 0.6573], ["O", 0.1246, 0.0019, 0.6243], ["O", 0.0487, 0.7325, 0.67], ["O", 0.1365, 0.5256, 0.7439], ["O", 0.3524, 0.5405, 0.6501], ["O", 0.4881, 0.9951, 0.575], ["Nb", 0.6611, 0.2105, 0.8389], ["O", 0.5379, 0.7995, 0.6135], ["O", 0.4868, 0.0116, 0.9685], ["O", 0.3446, 0.8516, 0.9287]]}, "structure_after_r2scan": {"lattice_angstrom": [[9.228, 5.328, 0.0], [-9.228, 5.328, 0.0], [0.0, 0.0, 50.62]], "sites_fractional": [["Si", 0.9996, 0.5005, 0.5416], ["Si", 0.1636, 0.8338, 0.5411], ["Si", 0.0014, 0.999, 0.5412], ["Si", 0.1691, 0.333, 0.5413], ["Si", 0.3322, 0.6678, 0.541], ["Si", 0.3346, 0.1648, 0.5412], ["Si", 0.5055, 0.505, 0.5418], ["Si", 0.6687, 0.8331, 0.5398], ["Si", 0.4992, 0.997, 0.5416], ["Si", 0.6618, 0.3277, 0.5421], ["Si", 0.8319, 0.6685, 0.5416], ["Si", 0.8324, 0.1642, 0.5411], ["C", 0.1654, 0.6666, 0.5292], ["C", 0.3337, 0.9983, 0.5289], ["C", 0.1686, 0.1667, 0.5293], ["C", 0.3351, 0.5013, 0.5299], ["C", 0.4999, 0.8327, 0.5289], ["C", 0.4998, 0.3344, 0.5295], ["C", 0.6681, 0.6672, 0.5278], ["C", 0.8353, 0.0009, 0.5288], ["C", 0.6656, 0.1642, 0.5293], ["C", 0.8306, 0.4981, 0.5306], ["C", 0.9982, 0.8321, 0.5283], ["C", 0.0005, 0.3332, 0.5291], ["Si", 0.1662, 0.6665, 0.4918], ["Si", 0.3334, 0.9995, 0.4917], ["Si", 0.167, 0.1666, 0.4918], ["Si", 0.3338, 0.5002, 0.492], ["Si", 0.4997, 0.8333, 0.4916], ["Si", 0.5001, 0.3337, 0.492], ["Si", 0.6671, 0.6666, 0.4913], ["Si", 0.834, 0.0002, 0.4916], ["Si", 0.6662, 0.166, 0.4918], ["Si", 0.8325, 0.4995, 0.4923], ["Si", 0.9993, 0.8329, 0.4915], ["Si", 0.0, 0.3332, 0.4918], ["C", 0.1667, 0.5, 0.4793], ["C", 0.3333, 0.8333, 0.4793], ["C", 0.1667, 1.0, 0.4793], ["C", 0.3333, 0.3333, 0.4793], ["C", 0.5, 0.6667, 0.4793], ["C", 0.5, 0.1667, 0.4793], ["C", 0.6667, 0.5, 0.4793], ["C", 0.8333, 0.8333, 0.4793], ["C", 0.6667, 1.0, 0.4793], ["C", 0.8333, 0.3333, 0.4793], ["C", 0.0, 0.6667, 0.4793], ["C", 0.0, 0.1667, 0.4793], ["Si", 0.1667, 0.5, 0.4419], ["Si", 0.3333, 0.8333, 0.4419], ["Si", 0.1667, 1.0, 0.4419], ["Si", 0.3333, 0.3333, 0.4419], ["Si", 0.5, 0.6667, 0.4419], ["Si", 0.5, 0.1667, 0.4419], ["Si", 0.6667, 0.5, 0.4419], ["Si", 0.8333, 0.8333, 0.4419], ["Si", 0.6667, 1.0, 0.4419], ["Si", 0.8333, 0.3333, 0.4419], ["Si", 0.0, 0.6667, 0.4419], ["Si", 0.0, 0.1667, 0.4419], ["C", 0.1667, 0.6667, 0.4294], ["C", 0.3333, 0.0, 0.4294], ["C", 0.1667, 0.1667, 0.4294], ["C", 0.3333, 0.5, 0.4294], ["C", 0.5, 0.8333, 0.4294], ["C", 0.5, 0.3333, 0.4294], ["C", 0.6667, 0.6667, 0.4294], ["C", 0.8333, 0.0, 0.4294], ["C", 0.6667, 0.1667, 0.4294], ["C", 0.8333, 0.5, 0.4294], ["C", 0.0, 0.8333, 0.4294], ["C", 0.0, 0.3333, 0.4294], ["Si", 0.1667, 0.6667, 0.3921], ["Si", 0.3333, 0.0, 0.3921], ["Si", 0.1667, 0.1667, 0.3921], ["Si", 0.3333, 0.5, 0.3921], ["Si", 0.5, 0.8333, 0.3921], ["Si", 0.5, 0.3333, 0.3921], ["Si", 0.6667, 0.6667, 0.3921], ["Si", 0.8333, 0.0, 0.3921], ["Si", 0.6667, 0.1667, 0.3921], ["Si", 0.8333, 0.5, 0.3921], ["Si", 0.0, 0.8333, 0.3921], ["Si", 0.0, 0.3333, 0.3921], ["C", 1.0, 0.5, 0.3798], ["C", 0.1667, 0.8333, 0.3798], ["C", 0.0, 0.0, 0.3798], ["C", 0.1667, 0.3333, 0.3798], ["C", 0.3333, 0.6667, 0.3798], ["C", 0.3333, 0.1667, 0.3798], ["C", 0.5, 0.5, 0.3798], ["C", 0.6667, 0.8333, 0.3798], ["C", 0.5, 1.0, 0.3798], ["C", 0.6667, 0.3333, 0.3798], ["C", 0.8333, 0.6667, 0.3798], ["C", 0.8333, 0.1667, 0.3798], ["Si", 1.0, 0.5, 0.3424], ["Si", 0.1667, 0.8333, 0.3424], ["Si", 0.0, 0.0, 0.3424], ["Si", 0.1667, 0.3333, 0.3424], ["Si", 0.3333, 0.6667, 0.3424], ["Si", 0.3333, 0.1667, 0.3424], ["Si", 0.5, 0.5, 0.3424], ["Si", 0.6667, 0.8333, 0.3424], ["Si", 0.5, 1.0, 0.3424], ["Si", 0.6667, 0.3333, 0.3424], ["Si", 0.8333, 0.6667, 0.3424], ["Si", 0.8333, 0.1667, 0.3424], ["C", 0.1667, 0.6667, 0.33], ["C", 0.3333, 0.0, 0.33], ["C", 0.1667, 0.1667, 0.33], ["C", 0.3333, 0.5, 0.33], ["C", 0.5, 0.8333, 0.33], ["C", 0.5, 0.3333, 0.33], ["C", 0.6667, 0.6667, 0.33], ["C", 0.8333, 0.0, 0.33], ["C", 0.6667, 0.1667, 0.33], ["C", 0.8333, 0.5, 0.33], ["C", 0.0, 0.8333, 0.33], ["C", 0.0, 0.3333, 0.33], ["H", 0.1667, 0.6667, 0.3088], ["H", 0.3333, 0.0, 0.3088], ["H", 0.1667, 0.1667, 0.3088], ["H", 0.3333, 0.5, 0.3088], ["H", 0.5, 0.8333, 0.3088], ["H", 0.5, 0.3333, 0.3088], ["H", 0.6667, 0.6667, 0.3088], ["H", 0.8333, 0.0, 0.3088], ["H", 0.6667, 0.1667, 0.3088], ["H", 0.8333, 0.5, 0.3088], ["H", 0.0, 0.8333, 0.3088], ["H", 0.0, 0.3333, 0.3088], ["Si", 0.0016, 0.5008, 0.0008], ["Si", 0.1662, 0.833, 0.0006], ["Si", 0.0014, 0.997, 0.9997], ["Si", 0.17, 0.3341, 0.9995], ["Si", 0.3289, 0.6649, 0.999], ["Si", 0.3323, 0.1642, 0.0002], ["Si", 0.4977, 0.5012, 0.9993], ["Si", 0.6647, 0.8334, 0.0001], ["Si", 0.4961, 0.9998, 0.0001], ["Si", 0.6664, 0.3338, 0.0008], ["Si", 0.836, 0.6698, 0.0002], ["Si", 0.8334, 0.1667, 0.001], ["C", 0.1654, 0.6664, 0.0126], ["C", 0.3316, 0.9989, 0.0132], ["C", 0.1662, 0.1659, 0.012], ["C", 0.333, 0.5014, 0.0126], ["C", 0.4977, 0.8326, 0.0116], ["C", 0.4998, 0.3339, 0.0117], ["C", 0.6666, 0.6671, 0.0117], ["C", 0.8338, 1.0, 0.0116], ["C", 0.666, 0.1662, 0.0124], ["C", 0.8337, 0.5005, 0.0122], ["C", 0.001, 0.8333, 0.0133], ["C", 0.0012, 0.3333, 0.0121], ["Si", 0.1664, 0.6664, 0.0498], ["Si", 0.3326, 0.9995, 0.05], ["Si", 0.1666, 0.1663, 0.0494], ["Si", 0.3333, 0.5004, 0.0495], ["Si", 0.4991, 0.8326, 0.0493], ["Si", 0.4998, 0.3334, 0.0495], ["Si", 0.6664, 0.6667, 0.0494], ["Si", 0.8336, 0.9999, 0.0495], ["Si", 0.6662, 0.1664, 0.0498], ["Si", 0.8335, 0.5003, 0.0497], ["Si", 0.0005, 0.8335, 0.05], ["Si", 0.0006, 0.3335, 0.0497], ["C", 0.1667, 0.5, 0.0621], ["C", 0.3333, 0.8333, 0.0621], ["C", 0.1667, 1.0, 0.0621], ["C", 0.3333, 0.3333, 0.0621], ["C", 0.5, 0.6667, 0.0621], ["C", 0.5, 0.1667, 0.0621], ["C", 0.6667, 0.5, 0.0621], ["C", 0.8333, 0.8333, 0.0621], ["C", 0.6667, 1.0, 0.0621], ["C", 0.8333, 0.3333, 0.0621], ["C", 0.0, 0.6667, 0.0621], ["C", 0.0, 0.1667, 0.0621], ["Si", 0.1667, 0.5, 0.0995], ["Si", 0.3333, 0.8333, 0.0995], ["Si", 0.1667, 1.0, 0.0995], ["Si", 0.3333, 0.3333, 0.0995], ["Si", 0.5, 0.6667, 0.0995], ["Si", 0.5, 0.1667, 0.0995], ["Si", 0.6667, 0.5, 0.0995], ["Si", 0.8333, 0.8333, 0.0995], ["Si", 0.6667, 1.0, 0.0995], ["Si", 0.8333, 0.3333, 0.0995], ["Si", 0.0, 0.6667, 0.0995], ["Si", 0.0, 0.1667, 0.0995], ["C", 0.1667, 0.6667, 0.1119], ["C", 0.3333, 0.0, 0.1119], ["C", 0.1667, 0.1667, 0.1119], ["C", 0.3333, 0.5, 0.1119], ["C", 0.5, 0.8333, 0.1119], ["C", 0.5, 0.3333, 0.1119], ["C", 0.6667, 0.6667, 0.1119], ["C", 0.8333, 0.0, 0.1119], ["C", 0.6667, 0.1667, 0.1119], ["C", 0.8333, 0.5, 0.1119], ["C", 0.0, 0.8333, 0.1119], ["C", 0.0, 0.3333, 0.1119], ["Si", 0.1667, 0.6667, 0.1492], ["Si", 0.3333, 0.0, 0.1492], ["Si", 0.1667, 0.1667, 0.1492], ["Si", 0.3333, 0.5, 0.1492], ["Si", 0.5, 0.8333, 0.1492], ["Si", 0.5, 0.3333, 0.1492], ["Si", 0.6667, 0.6667, 0.1492], ["Si", 0.8333, 0.0, 0.1492], ["Si", 0.6667, 0.1667, 0.1492], ["Si", 0.8333, 0.5, 0.1492], ["Si", 0.0, 0.8333, 0.1492], ["Si", 0.0, 0.3333, 0.1492], ["C", 1.0, 0.5, 0.1616], ["C", 0.1667, 0.8333, 0.1616], ["C", 0.0, 0.0, 0.1616], ["C", 0.1667, 0.3333, 0.1616], ["C", 0.3333, 0.6667, 0.1616], ["C", 0.3333, 0.1667, 0.1616], ["C", 0.5, 0.5, 0.1616], ["C", 0.6667, 0.8333, 0.1616], ["C", 0.5, 1.0, 0.1616], ["C", 0.6667, 0.3333, 0.1616], ["C", 0.8333, 0.6667, 0.1616], ["C", 0.8333, 0.1667, 0.1616], ["Si", 1.0, 0.5, 0.199], ["Si", 0.1667, 0.8333, 0.199], ["Si", 0.0, 0.0, 0.199], ["Si", 0.1667, 0.3333, 0.199], ["Si", 0.3333, 0.6667, 0.199], ["Si", 0.3333, 0.1667, 0.199], ["Si", 0.5, 0.5, 0.199], ["Si", 0.6667, 0.8333, 0.199], ["Si", 0.5, 1.0, 0.199], ["Si", 0.6667, 0.3333, 0.199], ["Si", 0.8333, 0.6667, 0.199], ["Si", 0.8333, 0.1667, 0.199], ["C", 0.1667, 0.6667, 0.2114], ["C", 0.3333, 0.0, 0.2114], ["C", 0.1667, 0.1667, 0.2114], ["C", 0.3333, 0.5, 0.2114], ["C", 0.5, 0.8333, 0.2114], ["C", 0.5, 0.3333, 0.2114], ["C", 0.6667, 0.6667, 0.2114], ["C", 0.8333, 0.0, 0.2114], ["C", 0.6667, 0.1667, 0.2114], ["C", 0.8333, 0.5, 0.2114], ["C", 0.0, 0.8333, 0.2114], ["C", 0.0, 0.3333, 0.2114], ["H", 0.1667, 0.6667, 0.2326], ["H", 0.3333, 0.0, 0.2326], ["H", 0.1667, 0.1667, 0.2326], ["H", 0.3333, 0.5, 0.2326], ["H", 0.5, 0.8333, 0.2326], ["H", 0.5, 0.3333, 0.2326], ["H", 0.6667, 0.6667, 0.2326], ["H", 0.8333, 0.0, 0.2326], ["H", 0.6667, 0.1667, 0.2326], ["H", 0.8333, 0.5, 0.2326], ["H", 0.0, 0.8333, 0.2326], ["H", 0.0, 0.3333, 0.2326], ["O", 0.9734, 0.5648, 0.7175], ["O", 0.6639, 0.8418, 0.9675], ["O", 0.4017, 0.2566, 0.6201], ["Nb", 0.6676, 0.6922, 0.5972], ["O", 0.3117, 0.1075, 0.7268], ["O", 0.8282, 0.6823, 0.5742], ["O", 0.2854, 0.7086, 0.6346], ["O", 0.3335, 0.3342, 0.9205], ["O", 0.8463, 0.1415, 0.7498], ["O", 0.5848, 0.3647, 0.665], ["O", 0.7224, 0.0656, 0.7992], ["Nb", 0.4536, 0.3968, 0.6451], ["O", 0.6004, 0.5532, 0.6255], ["O", 0.6366, 0.2317, 0.6256], ["Si", 0.5569, 0.0186, 0.7915], ["O", 0.5413, 0.0983, 0.7655], ["Nb", 0.8796, 0.1368, 0.7147], ["Nb", 0.255, 0.8172, 0.8073], ["O", 0.348, 0.1553, 0.5734], ["O", 0.1871, 0.5416, 0.6779], ["O", 0.0662, 0.7331, 0.6189], ["O", 0.1672, 0.9686, 0.9266], ["Nb", 0.0813, 0.5877, 0.7509], ["O", 0.4492, 0.9728, 0.8785], ["O", 0.361, 0.9318, 0.6684], ["Nb", 0.4886, 0.1635, 0.5981], ["O", 0.8379, 0.1683, 0.5739], ["O", 0.0624, 0.2677, 0.7907], ["O", 0.1189, 0.6628, 0.7899], ["Nb", 0.3315, 0.4589, 0.9412], ["O", 0.9987, 0.4937, 0.967], ["O", 0.2675, 0.9679, 0.7839], ["Nb", 0.0006, 0.5158, 0.6839], ["O", 0.92, 0.4191, 0.7668], ["O", 0.433, 0.8503, 0.7883], ["O", 0.0446, 0.1138, 0.711], ["O", 0.3353, 0.1517, 0.9681], ["O", 0.6314, 0.1462, 0.6747], ["Nb", 0.2099, 0.122, 0.6967], ["O", 0.4643, 0.7537, 0.675], ["Nb", 0.3549, 0.0287, 0.9427], ["O", 0.459, 0.9461, 0.7208], ["O", 0.7201, 0.9851, 0.6984], ["O", 0.4966, 0.656, 0.9229], ["O", 0.3126, 0.28, 0.6761], ["O", 0.1528, 0.8371, 0.5729], ["Nb", 0.3472, 0.9857, 0.749], ["O", 0.0076, 0.3295, 0.6241], ["O", 0.673, 0.8303, 0.5717], ["O", 0.3333, 0.6827, 0.5738], ["O", 0.1781, 0.6834, 0.8906], ["O", 0.0086, 0.6709, 0.9288], ["Nb", 0.9858, 0.8298, 0.9425], ["O", 0.8534, 0.6836, 0.9683], ["O", 0.8432, 0.4111, 0.6604], ["Nb", 0.8345, 0.3331, 0.9495], ["O", 0.6599, 0.9809, 0.9144], ["O", 0.8572, 0.3187, 0.8203], ["O", 0.5146, 0.0728, 0.8193], ["O", 0.8405, 0.8124, 0.6154], ["Nb", 0.2787, 0.8115, 0.8654], ["Nb", 0.0011, 0.33, 0.5903], ["Nb", 0.0237, 0.8622, 0.5989], ["O", 0.182, 0.3389, 0.9676], ["O", 0.5309, 0.5311, 0.5737], ["O", 0.0011, 0.4935, 0.5743], ["O", 0.503, 0.1464, 0.9193], ["O", 0.9343, 0.3098, 0.6997], ["O", 0.3075, 0.6558, 0.967], ["Nb", 0.4011, 0.81, 0.6027], ["O", 0.1807, 0.8611, 0.8393], ["Nb", 0.5221, 0.9477, 0.6876], ["Nb", 0.6568, 0.8234, 0.9309], ["O", 0.6847, 0.3356, 0.9675], ["O", 0.1651, 0.334, 0.574], ["Nb", 0.899, 0.253, 0.7845], ["O", 0.4866, 0.5009, 0.9675], ["O", 0.3753, 0.9686, 0.6171], ["O", 0.185, 0.5039, 0.925], ["O", 0.8331, 0.1816, 0.9676], ["Nb", 0.6265, 0.1204, 0.8938], ["Nb", 0.1844, 0.6692, 0.9357], ["O", 0.1405, 0.9676, 0.6755], ["O", 0.7984, 0.2855, 0.9148], ["Nb", 0.1873, 0.8607, 0.6465], ["O", 0.9998, 0.976, 0.9677], ["O", 0.3291, 0.7379, 0.8369], ["O", 0.637, 0.2974, 0.5744], ["O", 0.7308, 0.0774, 0.8637], ["O", 0.0096, 0.9928, 0.5732], ["O", 0.6475, 0.2592, 0.8665], ["O", 0.1676, 0.8315, 0.9679], ["O", 0.8289, 0.8215, 0.9221], ["O", 0.1972, 0.8017, 0.7423], ["Si", 0.3269, 0.6286, 0.6588], ["Si", 0.6764, 0.2854, 0.6562], ["O", 0.1398, 0.989, 0.6254], ["O", 0.064, 0.7004, 0.669], ["O", 0.2003, 0.5311, 0.7433], ["O", 0.3572, 0.5086, 0.646], ["O", 0.4955, 0.9919, 0.5749], ["Nb", 0.6986, 0.1798, 0.8379], ["O", 0.5474, 0.7877, 0.6142], ["O", 0.4848, 0.0089, 0.9683], ["O", 0.3414, 0.8487, 0.9283]]}, "definitions": "The barrier for holes is the channel's valence edge less the insulator's, and that for electrons is the insulator's conduction edge less the channel's. By our own rule, the glass's valence edge passes over one filled level for every 20 anions, which in oxides usually puts it 0.2 to 0.7 eV under the highest, and with nitrogen can put it further. Its conduction edge passes over up to as many empty levels that are spread over fewer than ten atoms.", "run_times": ["r²SCAN and HSE06 on the channel's crystal (8 atoms): 8 s on 16 vCPUs (Intel Xeon).", "melt, quench and vibrations of the glass with PET-MAD, 6 runs (100 atoms): 766 to 1,734 s each on 4 vCPUs (AMD EPYC, Intel Xeon).", "r²SCAN relaxation of the glass in the DFT code, 6 runs (100 atoms): 225 to 1,044 s each on 16 vCPUs (AMD EPYC, Intel Xeon).", "levels of the glass in the DFT code, once with HSE06 and twice with dielectric-dependent PBE0, 6 runs (100 atoms): 267 to 774 s each on 16 vCPUs (AMD EPYC, Intel Xeon).", "melt and quench of the insulator on the channel with PET-MAD, 10 runs (273 atoms): 707 to 6,303 s each on 16 vCPUs (AMD EPYC, Intel Xeon).", "r²SCAN relaxation of the stack in the DFT code, 10 runs (369 atoms): 244 to 943 s each on 16 vCPUs (AMD EPYC, Intel Xeon)."]}